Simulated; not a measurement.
{"subject": "Segregation of Mo to the coincidence interface of Rh(111) with β-Si3N4(0001)", "series": ["Guests at the coincidence interface of Rh(111) with β-Si3N4(0001), in which the guest changes", "Mo at the interfaces of Rh (fcc), in which the other material or the faces that meet changes"], "method": "Plane-wave PAW r²SCAN, at a cutoff of 510 eV, with no spin–orbit coupling, zero-point energy or entropy. The periodic cell has 293 sites and one guest for every 1.56 nm² of the interface, 13.4 Å from its images. Its size is fixed, and its second interface, whose atoms are held, is 10.7 Å away across the Rh. The learned potential PET-MAD proposed forms at the interface from 33 starts. r²SCAN relaxed 8 of those forms, mostly the likeliest to be lowest. The perfect crystal, in a cell of 108 sites, was searched likewise. The starts had the guest both on sites and in holes, and an atom that it replaces goes to the perfect crystal. A guest beside a vacancy wasn't tried, and a large one may lie lower there. Nor was it tried on the sites of the Si3N4 or inside that, where it may lie lower. Relaxations ran to 0.015 eV/Å, looser than the program's default, on 2 k-points with a Gaussian smearing of 0.25 eV. Each energy is a single point on 19 k-points, at a smearing of 0.15 eV, with a search for lower electronic states, extrapolated to no smearing. In those the program solves a few k-points and interpolates to the rest, which isn't its default, and the search's trials take a coarser mesh. The other cells' meshes are about as dense. The other methods are such single points on r²SCAN's lowest structures, scaled to their own volume of Rh: PBEsol (480 eV, lengths × 0.9943) and RPBE (480 eV, lengths × 1.0142). Neighbours are an element's atoms up to 1.25 times as far as its nearest. A segregation energy is a form's energy less that of the guest's lowest form in the perfect crystal, so a negative one means that the interface binds it. Whether the guest would dissolve or precipitate isn't tested.", "known_errors": "In our tests on 6 cases at interfaces, twice the area moved the lowest segregation energy by 0.04 eV on average (8% of the mean size, and at most 0.11 eV), and the change in the work of separation by 0.07 eV on average (8% of the mean size, and at most 0.18 eV). Harder searches on other potentials found a form over 0.05 eV lower, in the bulk or at the interface, in none of 20 random cases, and on the faces in 4 of 20. None of those tests had a compound wire or SiO2. ", "lab_check": "Too few measurements could be compared to pass or fail our segregation energies at interfaces. Against the only one, a loosely measured enthalpy at Al's interface with Al₂O₃, r²SCAN bound the guest too weakly, by 57% of the measured size.", "clean_interface": {"method": "r²SCAN", "surface_cells_of_wire_and_partner": [25, 3], "angle_between_their_shortest_lattice_vectors_deg": 30.0, "wire_strain_percent": 0, "partner_principal_strains_percent": [2.0, 2.0], "wire_thickness_A": 10.7, "partner_thickness_A": 12.0, "wire_atoms_in_a_full_layer": 25, "wire_atoms_added_at_the_interface": 0, "wires_outer_layers": [{"atoms": 25, "spacing_from_the_partners_first_layer_A": 1.95}], "pairs_across_the_interface": {"Rh-N": {"shortest_A": 2.08, "within_2.56_A": {"pairs_per_nm2": 11.5, "mean_A": 2.2}}, "Rh-Si": {"shortest_A": 2.26, "within_3.04_A": {"pairs_per_nm2": 19.2, "mean_A": 2.67}}}, "work_of_separation_J_m2": 2.5, "work_of_parting_one_layer_within_the_wire_J_m2": 3.88, "found_by": "learned potentials' searches over translations and the number of the wire's atoms, with the lowest forms relaxed in r²SCAN. The orientation and termination were chosen, and the interface was kept sharp."}, "in_the_perfect_crystal": [{"form": "in place of Rh", "r²SCAN": {"site_without_the_guest": {"neighbours": "12 Rh at a mean 2.69 Å", "Voronoi_volume_A3": 13.7}, "guest_to_neighbours_A": {"Rh": [2.67, 2.67, 2.67, 2.67, 2.67, 2.67, 2.67, 2.67, 2.67, 2.67, 2.67, 2.67]}, "guest_Voronoi_volume_A3": 13.5, "largest_move_of_the_host_A": 0.03, "guest_Bader_charge_e": 1.08, "guest_Hirshfeld_moment_muB": 0.0}, "PBEsol": {"guest_Hirshfeld_moment_muB": 0.0}, "RPBE": {"guest_Hirshfeld_moment_muB": 0.0}}], "at_the_interface": [{"form": "in place of Rh, 3.2 Å from the plane", "such_places_per_nm2": 1.92, "r²SCAN": {"site_without_the_guest": {"neighbours": "12 Rh at a mean 2.69 Å", "Voronoi_volume_A3": 13.7}, "guest_to_neighbours_A": {"Rh": [2.57, 2.59, 2.6, 2.64, 2.64, 2.66, 2.68, 2.69, 2.7, 2.73, 2.77, 2.8]}, "guest_Voronoi_volume_A3": 13.5, "largest_move_of_the_host_A": 0.09, "guest_Bader_charge_e": 1.1, "guest_Hirshfeld_moment_muB": 0.0, "segregation_energy_eV": -0.23}, "PBEsol": {"guest_Hirshfeld_moment_muB": 0.0}, "RPBE": {"guest_Hirshfeld_moment_muB": 0.0}}, {"form": "in place of Rh, 3.2 Å from the plane", "such_places_per_nm2": 0.64, "r²SCAN": {"site_without_the_guest": {"neighbours": "12 Rh at a mean 2.69 Å", "Voronoi_volume_A3": 13.8}, "guest_to_neighbours_A": {"Rh": [2.65, 2.65, 2.65, 2.67, 2.67, 2.67, 2.67, 2.67, 2.67, 2.69, 2.7, 2.7]}, "guest_Voronoi_volume_A3": 13.5, "largest_move_of_the_host_A": 0.03, "guest_Bader_charge_e": 1.11, "guest_Hirshfeld_moment_muB": 0.0, "segregation_energy_eV": -0.23}}, {"form": "in place of Rh, 0.9 Å from the plane", "such_places_per_nm2": 1.92, "r²SCAN": {"site_without_the_guest": {"neighbours": "1 N at a mean 2.08 Å and 9 Rh at a mean 2.71 Å", "Voronoi_volume_A3": 14.3}, "guest_to_neighbours_A": {"N": [2.03], "Rh": [2.58, 2.61, 2.64, 2.66, 2.7, 2.71, 2.79, 2.82, 2.86]}, "guest_Voronoi_volume_A3": 13.8, "largest_move_of_the_host_A": 0.2, "guest_Bader_charge_e": 1.26, "guest_Hirshfeld_moment_muB": 0.0, "segregation_energy_eV": -0.16}}, {"form": "in place of Rh, 3.2 Å from the plane", "such_places_per_nm2": 1.92, "r²SCAN": {"site_without_the_guest": {"neighbours": "12 Rh at a mean 2.69 Å", "Voronoi_volume_A3": 13.7}, "guest_to_neighbours_A": {"Rh": [2.59, 2.61, 2.64, 2.66, 2.67, 2.67, 2.67, 2.71, 2.71, 2.71, 2.72, 2.74]}, "guest_Voronoi_volume_A3": 13.5, "largest_move_of_the_host_A": 0.05, "guest_Bader_charge_e": 1.09, "guest_Hirshfeld_moment_muB": 0.0, "segregation_energy_eV": -0.15}}, {"form": "in place of Rh, 3.2 Å from the plane", "such_places_per_nm2": 1.92, "r²SCAN": {"site_without_the_guest": {"neighbours": "12 Rh at a mean 2.70 Å", "Voronoi_volume_A3": 14.0}, "guest_to_neighbours_A": {"Rh": [2.63, 2.64, 2.66, 2.67, 2.67, 2.68, 2.69, 2.69, 2.7, 2.73, 2.74, 2.74]}, "guest_Voronoi_volume_A3": 13.7, "largest_move_of_the_host_A": 0.05, "guest_Bader_charge_e": 1.1, "guest_Hirshfeld_moment_muB": 0.0, "segregation_energy_eV": -0.12}}, {"form": "in place of Rh, 0.8 Å from the plane", "such_places_per_nm2": 1.92, "r²SCAN": {"site_without_the_guest": {"neighbours": "1 N at a mean 2.11 Å and 9 Rh at a mean 2.72 Å", "Voronoi_volume_A3": 14.3}, "guest_to_neighbours_A": {"N": [2.11], "Rh": [2.62, 2.62, 2.63, 2.64, 2.65, 2.66, 2.69, 2.7, 2.78]}, "guest_Voronoi_volume_A3": 13.5, "largest_move_of_the_host_A": 0.13, "guest_Bader_charge_e": 1.23, "guest_Hirshfeld_moment_muB": 0.0, "segregation_energy_eV": -0.07}}, {"form": "in place of Rh, 1.0 Å from the plane (the tightest site)", "such_places_per_nm2": 1.92, "r²SCAN": {"site_without_the_guest": {"neighbours": "1 N at a mean 2.08 Å, 1 Si at a mean 2.40 Å and 9 Rh at a mean 2.69 Å", "Voronoi_volume_A3": 12.8}, "guest_to_neighbours_A": {"N": [2.02], "Rh": [2.52, 2.58, 2.59, 2.63, 2.64, 2.7, 2.73, 2.74, 2.89], "Si": [2.56]}, "guest_Voronoi_volume_A3": 12.5, "largest_move_of_the_host_A": 0.12, "guest_Bader_charge_e": 1.22, "guest_Hirshfeld_moment_muB": 0.0, "segregation_energy_eV": -0.05}}, {"form": "in place of Rh, 1.0 Å from the plane (the roomiest site)", "such_places_per_nm2": 1.92, "r²SCAN": {"site_without_the_guest": {"neighbours": "9 Rh at a mean 2.67 Å, 2 Si at a mean 3.23 Å and 5 N at a mean 3.43 Å", "Voronoi_volume_A3": 15.2}, "guest_to_neighbours_A": {"Rh": [2.55, 2.55, 2.56, 2.63, 2.64, 2.66, 2.66, 2.71, 2.73], "N": [3.02, 3.1, 3.71], "Si": [3.1, 3.65]}, "guest_Voronoi_volume_A3": 14.8, "largest_move_of_the_host_A": 0.1, "guest_Bader_charge_e": 1.06, "guest_Hirshfeld_moment_muB": 0.0, "segregation_energy_eV": 0.4}}], "lowest_form": {"segregation_energy_eV": {"r²SCAN": -0.23, "PBEsol": -0.23, "RPBE": -0.23}, "agreement": "The methods agree on the sign. In r²SCAN, PBEsol and RPBE the interface binds the guest. They span 0.00 eV, or 0% of the largest."}, "cohesion": {"method": "The cell is parted between its two materials by 13 Å of vacuum, with a dipole correction, and relaxed. The change in the work of separation is the guest's energy on the faces less that in its lowest form at the interface (Rice and Wang's measure), so a positive one strengthens it and a negative one embrittles it. This is ideal brittle parting, with no plasticity, and it matters only as far as the guest gathers there. r²SCAN relaxed 3 of the potential's forms on the faces. The two materials stay joined at the cell's second interface.", "lab_check": "This sort missed its lab check, of the sign of a guest's effect on adhesion. With the guest in the lowest form that counted on either face, r²SCAN (in some cases r²SCAN+rVV10) had the right sign in 12 of 13 cases where it lowers a measured adhesion, and in 6 of 11 where it raises one (3 of 11 before we found values on oxides' faces unsound, and stopped counting them). With the guest kept on the wire's face those were 9 of 13 and 9 of 11. Most of the measurements are loose, and a bare face can be far more reactive than a real one.", "doubts": ["Some of these results are doubtful; see the notes after them."], "with_the_guest_on_the_face_of_the_wire": {"form": "in place of Rh, 2.1 Å beneath the outermost plane of the face of Rh", "r²SCAN": {"site_without_the_guest": {"neighbours": "12 Rh at a mean 2.68 Å", "Voronoi_volume_A3": 13.5}, "guest_to_neighbours_A": {"Rh": [2.61, 2.61, 2.61, 2.66, 2.66, 2.66, 2.66, 2.66, 2.67, 2.71, 2.71, 2.71]}, "guest_Voronoi_volume_A3": 13.3, "largest_move_of_the_host_A": 0.03, "guest_Bader_charge_e": 1.13, "guest_Hirshfeld_moment_muB": 0.01, "change_in_work_function_eV": -0.02, "segregation_energy_eV": -0.4}, "PBEsol": {"guest_Hirshfeld_moment_muB": 0.0}, "RPBE": {"guest_Hirshfeld_moment_muB": 0.0}, "change_in_work_of_separation_eV_per_guest": {"r²SCAN": -0.16, "PBEsol": -0.12, "RPBE": -0.12}, "at_this_coverage": {"r²SCAN": {"J_m2": -0.02, "percent_of_the_clean_work": -0.7}}, "agreement": "The methods agree on the sign. In r²SCAN, PBEsol and RPBE it lowers the work of separation of the interface. They span 0.04 eV, or 25% of the largest."}, "with_the_guest_on_the_face_of_the_other_material": {"form": "added, 0.4 Å beyond the outermost plane of the face of Si3N4", "r²SCAN": {"guest_to_neighbours_A": {"N": [1.96, 2.2], "Si": [2.47, 2.51]}, "largest_move_of_the_host_A": 0.53, "guest_Bader_charge_e": 1.25, "guest_Hirshfeld_moment_muB": 2.1, "change_in_work_function_eV": -0.19, "segregation_energy_eV": 1.97}, "PBEsol": {"guest_Hirshfeld_moment_muB": 1.9}, "RPBE": {"guest_Hirshfeld_moment_muB": 2.03}, "change_in_work_of_separation_eV_per_guest": {"r²SCAN": 2.21, "PBEsol": 2.46, "RPBE": 2.46}, "at_this_coverage": {"r²SCAN": {"J_m2": 0.23, "percent_of_the_clean_work": 9.1}}, "agreement": "The methods agree on the sign. In r²SCAN, PBEsol and RPBE it raises the work of this parting, which isn't the easiest. They span 0.25 eV, or 10% of the largest."}, "notes_on_the_results": {"doubts": ["In r²SCAN, on the faces, the cell without the guest is magnetic, which may be an artefact.", "So its faces are metastable, and the value of a guest that disturbs them is unsure by up to about 0.7 eV.", "The bare Si3N4 is rough and soft. "]}}, "structure": {"about": "The lowest form at the interface, relaxed in r²SCAN, in Å, from the guest outwards. The interface is normal to z.", "cell": [[13.437, 0.0, 0.0], [-6.718, 11.637, 0.0], [0.0, 0.0, 22.73]], "atoms": "Mo 0.00 0.00 0.00; Rh 1.33 -0.73 2.08; Rh 0.04 1.55 2.07; Rh -1.32 -0.76 2.11; Rh -2.64 0.00 -0.09; Rh -1.25 -2.32 -0.14; Rh -1.27 2.34 -0.12; Rh -1.26 0.73 -2.24; Rh 1.40 2.29 -0.14; Rh 2.70 -0.04 -0.11; Rh 1.39 -2.35 0.00; Rh 0.08 -1.57 -2.29; Rh 1.40 0.74 -2.31; Rh 2.75 1.48 2.07; Rh -2.67 1.67 2.04; Rh -2.61 -1.59 -2.30; Rh -0.01 -3.12 2.25; Rh 0.07 3.09 -2.31; Rh 2.74 -1.56 -2.28; N 1.28 -0.31 4.11; Rh -2.65 -3.07 1.92; Rh 4.00 -0.93 2.03; Si -1.99 0.72 4.07; Rh -1.14 3.92 2.10; Rh -3.97 -0.79 2.22; Rh -3.98 2.32 -0.17; Rh 1.47 3.86 2.06; Rh -2.59 3.08 -2.28; Rh -4.00 -2.33 -0.13; Rh -3.95 0.74 -2.30; Rh 0.07 -4.66 -0.10; Rh 0.11 4.67 -0.06; Rh 4.12 2.25 -0.08; Rh -1.26 -3.90 -2.31; Rh -1.28 -0.82 -4.45; Rh 0.05 1.51 -4.46; Rh 1.42 -3.89 -2.25; Rh 2.76 3.06 -2.31; Rh 4.09 -2.39 -0.17; Rh 2.64 -3.24 2.25; Rh 4.11 0.73 -2.28; Rh 1.42 -0.78 -4.57; Si 1.99 -1.86 4.11; N -3.08 -0.60 4.07; Rh -5.33 -0.08 -0.13; Rh -2.64 4.66 0.02; Rh -2.59 -4.69 -0.16; Rh -2.60 1.53 -4.48; Rh 2.80 4.62 -0.10; Rh 5.45 -0.07 -0.08; Rh 2.77 -4.70 -0.10; Rh 2.78 1.52 -4.48; Si 0.73 0.65 5.41; Rh 0.05 -3.13 -4.52; N -0.78 3.66 4.13; N -3.07 2.15 4.12; N -1.02 0.79 5.49; N -0.69 -4.07 4.02; N 3.75 -1.52 4.12; Rh -5.33 1.46 1.92; Rh 4.10 3.71 2.10; N 1.40 2.28 5.34; Rh -1.27 5.38 -2.28; Rh 1.42 -5.46 2.03; Si 4.43 0.14 4.06; Rh -3.97 -3.91 -2.30; Rh -5.31 -1.58 -2.38; Rh 5.44 1.45 2.16; Rh 1.42 5.41 -2.27; Rh -3.93 -0.82 -4.51; Si -2.42 -3.78 4.06; Rh -1.12 -5.50 2.26; Rh -2.61 -3.15 -4.47; Rh 2.73 -3.10 -4.44; Rh 1.41 3.86 -4.47; Rh -4.00 4.00 2.25; Rh -1.26 3.82 -4.57; Rh 4.08 -0.79 -4.47; Rh 5.45 -1.58 -2.30; Rh 4.09 -3.93 -2.31; Si -2.47 3.85 4.11; N 1.42 -2.70 5.51; N 3.67 3.51 4.12; Si 0.32 3.67 5.41; Rh -5.32 3.08 -2.31; Rh 5.51 -3.13 1.92; Si -4.85 2.02 4.06; Rh 0.07 -0.13 -6.65; Si -3.60 -1.42 5.47; Si 3.14 2.53 5.41; Si 0.35 -4.08 5.42; N 3.89 0.94 5.49; N -2.88 -2.99 5.53; Si 4.76 -3.00 4.05; N 3.66 -4.35 4.02; N 1.18 -0.18 6.90; Rh -3.95 5.37 -2.25; Rh -5.32 4.62 -0.10; Rh -6.67 2.30 -0.13; Rh -3.92 3.85 -4.44; Rh -6.64 0.76 -2.30; Rh -5.30 1.54 -4.47; Rh 1.41 2.29 -6.58; Rh 1.41 -5.47 -4.39; Rh 4.15 -5.39 2.25; Rh 6.77 -0.84 2.22; Rh -1.30 -5.51 -4.44; Rh 5.45 -4.71 -0.12; Rh 5.46 1.53 -4.46; Rh 6.83 -2.34 -0.13; Rh 4.07 3.85 -4.57; Si -2.03 0.85 6.91; Rh -2.60 -0.08 -6.78; Rh 1.43 -2.35 -6.73; Rh -1.26 2.27 -6.86; N 6.13 -0.08 4.03; Si 1.89 -1.78 6.93; Rh 2.76 -0.01 -6.86; Rh -1.34 -2.46 -6.90; N -3.19 -5.39 4.12; N -3.08 -0.56 6.91; N 1.33 5.11 5.49; Rh 5.42 -3.14 -4.47; N -5.47 3.65 4.02; N 1.40 -5.47 5.32; N -5.32 1.23 5.52; N -5.33 -1.60 5.42; N -2.92 4.76 5.51; N -0.62 3.71 6.91; N -3.07 2.29 6.89; Rh -6.61 3.76 2.24; N 3.63 -1.58 6.89; N -0.62 -4.04 6.89; Rh -3.90 2.32 -6.60; Rh 0.04 -4.71 -6.55; Rh 4.04 -2.32 -6.60; Rh -3.94 -2.51 -6.61; Rh -0.02 4.67 -6.65; Rh 6.78 -3.92 -2.30; Si 4.35 0.03 6.91; Si 3.13 -5.26 5.41; Rh 6.78 -0.77 -4.51; Rh 4.12 -5.46 -4.50; Rh 4.18 2.34 -6.65; Si -2.37 -3.87 6.93; Si -2.36 3.90 6.92; Si -6.34 -0.17 5.46; Si 0.70 0.68 8.33; Rh -5.19 0.06 -6.61; N 5.67 -3.01 5.52; N -1.06 0.85 8.36; N 3.64 3.33 6.90; Rh 2.75 -4.66 -6.55; Rh -2.63 -4.76 -6.60; Rh -2.63 4.60 -6.73; N -1.00 0.96 -8.58; Si -4.82 2.10 6.93; Rh 2.72 4.62 -6.86; Rh 5.47 0.01 -6.78; Si 0.74 0.65 -8.66; N 1.40 2.29 8.33; N 1.39 -2.62 8.36; Rh -6.67 5.41 -2.25; Rh -8.01 3.07 -2.28; Si 4.67 -3.01 6.93; Rh -6.66 3.83 -4.50; N 3.65 -4.44 6.89; Rh 8.17 -3.13 2.19; Rh 6.86 -5.42 2.21; N 1.41 2.29 -8.71; Si 0.36 3.70 8.34; Si -3.57 -1.40 8.35; N 1.34 -2.66 -8.72; Rh -7.97 4.62 0.01; N 6.10 -0.16 6.90; Si 3.15 2.48 8.33; N 3.88 0.88 8.36; Si 0.36 -4.05 8.33; Si -6.00 4.56 5.41; N -3.08 -5.48 6.89; N -2.84 -3.01 8.37; Si -3.51 -1.26 -8.62; Rh 8.16 -4.66 -0.08; N 3.77 0.87 -8.58; N -2.69 -2.81 -8.58; Si 0.32 3.69 -8.66; Si 3.16 2.54 -8.66; Si 0.35 -4.03 -8.69; N -5.55 3.71 6.89; Rh -5.28 4.61 -6.55; Rh 6.64 -2.31 -6.61; N 7.78 -4.08 4.01; Si 7.38 -3.19 5.45; Rh 6.77 -5.46 -4.45; Rh -6.54 2.29 -6.90; Rh 8.10 -3.16 -4.51; N 1.17 -0.17 9.78; Rh 5.39 -4.59 -6.90; N 1.39 5.14 8.36; N -5.33 1.26 8.37; N -5.32 -1.59 8.35; N -2.84 4.76 8.36; N 1.40 -5.47 8.32; N 1.46 5.04 -8.58; Si -2.03 0.87 9.81; Si 1.90 -1.78 9.80; N 1.20 -0.19 -10.10; Si -2.03 0.91 -10.00; N -3.06 -0.56 9.79; N -5.56 1.29 -8.58; N -5.31 -1.59 -8.71; Si 3.15 -5.28 8.33; N -2.85 4.83 -8.72; Si 1.92 -1.79 -10.03; N 1.41 -5.46 -8.80; N -0.61 3.73 9.78; Si -6.36 -0.17 8.35; N 5.66 -3.02 8.37; N -3.08 2.29 9.82; N -3.08 -0.47 -10.10; N -0.62 -4.03 9.78; N 3.65 -1.59 9.82; N -7.73 4.80 5.51; N -3.10 2.29 -9.92; Si 3.18 -5.27 -8.69; N 3.67 -1.61 -9.92; Si 4.35 0.02 9.81; N -0.64 3.71 -10.10; Si -6.49 -0.19 -8.62; Si -2.36 3.90 9.80; Si -2.37 -3.86 9.82; Si -8.75 4.87 4.10; N 5.76 -3.24 -8.58; Si 4.32 0.00 -10.00; N -0.64 -4.05 -10.10; Si -2.36 -3.82 -9.98; N 3.66 3.32 9.78; Si 8.48 -5.66 4.07; Rh -9.34 5.37 -2.28; Si -2.38 3.89 -10.03; Si -4.83 2.10 9.82; N 7.88 -4.06 6.90; Si -6.02 4.56 8.33; N 3.66 3.36 -10.10; Si 0.69 0.69 11.22; Rh 9.65 -5.49 2.04; Si -4.85 2.09 -9.98; Si 4.69 -3.01 9.82; N -1.06 0.87 11.26; N 3.66 -4.44 9.78; Si 4.71 -3.02 -9.98; Rh -8.01 4.64 -6.73; Si -6.03 4.54 -8.69; N 6.10 -0.15 9.79; Rh 8.07 -4.69 -6.78; N 1.41 2.29 11.24; Si 7.41 -3.20 8.34; N 3.66 -4.39 -10.10; N 1.40 -2.62 11.23; N -3.07 -5.47 9.82; N -3.06 -5.44 -9.92; N 6.05 -0.21 -10.10; Rh 9.47 -5.48 -4.46; Si 0.37 3.71 11.22; N -5.55 3.70 9.78; Si -3.57 -1.39 11.23; Si 7.51 -3.31 -8.62; Si 3.16 2.47 11.22; Si 0.37 -4.04 11.21; N 3.87 0.87 11.26; N -2.84 -2.99 11.27; N -5.51 3.69 -10.10; Si -8.76 4.74 6.92; N -7.78 4.73 8.36; Si 8.60 -5.67 6.91; N 1.41 5.13 11.26; N -2.84 4.75 11.23; N -5.33 1.25 11.27; N -5.31 -1.59 11.25; N -7.70 4.72 -8.72; N 1.41 -5.47 11.23; Si 3.16 -5.28 11.21; Si -6.36 -0.17 11.23; N 5.68 -3.03 11.27; N 7.89 -4.06 9.79; N 7.97 -4.08 -10.10; Si -6.03 4.56 11.21; Si 7.42 -3.20 11.23; Si -8.75 4.75 9.80; Si -8.75 4.78 -10.03; Si 8.62 -5.66 9.81; Si 8.65 -5.68 -10.00; N -7.78 4.74 11.23"}, "run_times": ["relaxations with the learned potential PET-MAD, which propose the guest's sites, 3 runs (108 to 293 atoms): 95 to 415 s each on 16 vCPUs (AMD EPYC).", "r²SCAN relaxation, 4 runs (108 to 109 atoms): 101 to 615 s each on 8 vCPUs (AMD EPYC, Intel Xeon).", "r²SCAN single point, with a search for lower electronic states, in the DFT code, 11 runs (108 to 293 atoms): 35 to 326 s each on one H200.", "r²SCAN single point, with a search for lower electronic states, in the DFT code (108 atoms): 342 s on 16 vCPUs (AMD EPYC).", "PBEsol stresses of the perfect crystal, for its lattice, in the DFT code (1 atoms): 6 s on 16 vCPUs (AMD EPYC).", "PBEsol single point, with a search for lower electronic states, in the DFT code, 4 runs (108 to 293 atoms): 22 to 79 s each on one H200.", "PBEsol single point, with a search for lower electronic states, in the DFT code, 4 runs (108 to 294 atoms): 25 to 84 s each on one H100.", "RPBE stresses of the perfect crystal, for its lattice, in the DFT code (1 atoms): 5 s on 16 vCPUs (AMD EPYC).", "RPBE single point, with a search for lower electronic states, in the DFT code, 5 runs (108 to 293 atoms): 22 to 97 s each on one H200.", "r²SCAN relaxation, 14 runs (293 atoms): 225 to 614 s each on 16 vCPUs (AMD EPYC, Intel Xeon).", "r²SCAN relaxation, 2 runs (293 to 294 atoms): 23 to 28 s each on one H200.", "r²SCAN single point, with a search for lower electronic states, in the DFT code, 4 runs (293 to 294 atoms): 229 to 655 s each on one H100.", "r²SCAN relaxation (294 atoms): 99 s on one H100.", "RPBE single point, with a search for lower electronic states, in the DFT code, 3 runs (293 to 294 atoms): 84 to 112 s each on one H100."]}